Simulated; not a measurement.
{"formula": "Sr3Ga2O6", "space_group": "I4/mmm", "property": "elastic stiffness", "method": {"name": "r²SCAN, from the stresses under strains of about 1% with the atoms relaxed, at 0 K", "program": "dft", "known_error": "In our tests of r²SCAN on semiconductors and insulators without moments, the bulk modulus was typically 6% from the measured one (167 crystals), and the shear modulus 4%, mostly too high (57)."}, "notes": ["The constants are the independent ones, in Voigt's notation, with x along a and y in the plane of a and b.", "The first three moduli are a polycrystal's, as Hill's means of Reuss's and Voigt's bounds, and they give the sound speeds and the Debye temperature. The hydrostatic bulk modulus is a single crystal's, in the limit of zero pressure. The minimum conductivity is Cahill's estimate of what vibrations alone would carry in the same solid fully disordered, at high temperature, and isn't the crystal's.", "An elastically stable crystal can still have unstable vibrations.", "The remaining notes are on the crystal's structure and ground state.", "The gap in r²SCAN is typically 20 to 30% too narrow, by our tests."], "values": {"bulk_modulus_GPa": 126, "shear_modulus_GPa": 61.3, "young_modulus_GPa": 158, "poisson_ratio": 0.29, "elastically_stable": true, "elastic_constants_GPa": {"C11": 188, "C12": 140, "C13": 64.7, "C33": 222, "C44": 62.6, "C66": 115}, "density_g_per_cm3": 5.53, "hydrostatic_bulk_modulus_GPa": 126, "bulk_modulus_bounds_GPa": [126, 126], "shear_modulus_bounds_GPa": [52.7, 69.8], "universal_anisotropy_index": 1.6, "bulk_over_shear_modulus": 2.06, "young_moduli_along_x_y_z_GPa": [81.4, 81.4, 196], "linear_compressibilities_along_x_y_z_per_TPa": [2.44, 2.44, 3.09], "longitudinal_sound_speed_km_per_s": 6.13, "transverse_sound_speed_km_per_s": 3.33, "mean_sound_speed_km_per_s": 3.71, "debye_temperature_K": 463, "minimum_lattice_thermal_conductivity_W_per_m_K": 1.2}, "structure": {"cell": {"a": 3.851, "c": 20.17}, "sites": [["Sr", "2a", 0, 0, 0], ["Sr", "4e", 0, 0, 0.1817], ["Ga", "4e", 0, 0, 0.3961], ["O", "4e", 0, 0, 0.3037], ["O", "8g", 0, 0.5, 0.0845]], "relaxed_in": "r²SCAN", "starting_structure": "a calculated one from the Open Quantum Materials Database"}, "ground_state": {"method": "r²SCAN", "program": "dft", "energy_above_hull_meV_per_atom": 16, "magnetic_order": "none"}, "run_times": {"this_property": ["r²SCAN relaxation in a fixed cell for the elastic constants, 2 runs (11 atoms, 128 k-points, 5 steps): 13 to 25 s each on 16 vCPUs.", "r²SCAN relaxation in a fixed cell for the elastic constants, 3 runs (11 atoms, 128 k-points): from 10 s (3 steps) to 36 s (6 steps) on 4 vCPUs (AMD EPYC), summing to 81 s.", "Together these used 16 vCPU-minutes."]}}